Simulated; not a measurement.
{"material": "amorphous LiNbO₃", "nominal_atomic_percent": {"Li": 20.0, "Nb": 20.0, "O": 60.0}, "how_its_cells_were_made": "The learned potential PET-MAD-S 1.6 cooled 6 melts of about 100 atoms (starting temperature 3400 to 4100 K) at 95 to 110 K/ps, with its pressure corrected to DFT's, to 45% of their starting temperature, and then to 300 K in a few ps. VASP, in r²SCAN+rVV10 without spin, then relaxed each glass's atoms and volume at 0 K. Springs kept the hot anions from pairing. So fast a quench leaves more disorder than a real glass has, and the composition may really crystallise or unmix.", "cell": "Number 2 of 6. One cell's values scatter about the glass's.", "atoms_in_the_cell": {"Li": 20, "Nb": 20, "O": 60}, "structure": {"method": "A learned potential's quench, last relaxed in r²SCAN+rVV10 by our DFT code.", "cubic_cell_side_angstrom": 10.718, "positions_angstrom": {"Li": [[3.74, 0.42, 7.21], [3.43, 4.27, 6.74], [9.47, 4.47, 9.25], [1.8, 2.15, 5.3], [1.09, 7.3, 8.47], [3.21, 10.53, 1.32], [8.83, 1.75, 7.9], [2.16, 1.74, 2.41], [9.29, 4.67, 1.93], [6.97, 5.52, 1.45], [5.29, 0.03, 10.13], [4.01, 3.39, 1.76], [0.56, 10.29, 2.26], [5.75, 5.34, 6.41], [7.44, 2.36, 10.39], [5.92, 10.41, 5.85], [3.45, 8.04, 0.75], [7.15, 7.1, 9.28], [7.94, 7.28, 3.24], [8.57, 10.35, 1.92]], "Nb": [[0.95, 5.19, 6.78], [3.12, 10.03, 4.59], [4.82, 2.41, 4.55], [4.74, 5.51, 9.75], [8.42, 3.49, 5.48], [1.25, 5.41, 0.08], [8.6, 6.38, 6.77], [9.68, 7.67, 0.61], [1.84, 10.06, 9.39], [8.99, 9.36, 8.24], [5.65, 2.72, 7.71], [5.84, 9.98, 2.53], [4.71, 6.82, 3.85], [0.19, 2.41, 10.6], [9.2, 0.2, 4.92], [0.05, 8.16, 5.24], [1.94, 5.96, 3.08], [7.46, 2.43, 2.7], [3.36, 2.22, 9.88], [3.83, 7.81, 7.13]], "O": [[8.53, 8.31, 9.87], [2.33, 8.71, 8.15], [3.12, 2.51, 3.93], [0.25, 6.95, 10.06], [2.36, 10.54, 3.01], [8.93, 1.04, 3.22], [9.99, 9.62, 6.47], [2.1, 9.38, 0.29], [9.53, 1.85, 5.9], [7.84, 8.06, 7.26], [9.32, 2.3, 9.65], [6.04, 6.24, 10.72], [8.65, 6.5, 1.58], [1.45, 1.33, 9.48], [3.66, 2.94, 8.11], [2.59, 6.24, 7.05], [0.36, 1.49, 1.41], [5.58, 3.05, 2.88], [2.48, 0.51, 5.79], [0.64, 6.58, 1.69], [2.94, 6.22, 10.28], [4.87, 9.61, 1.02], [9.18, 7.36, 4.8], [5.53, 4.74, 8.21], [9.99, 9.23, 1.43], [6.19, 6.22, 3.09], [7.61, 10.24, 5.16], [8.86, 3.72, 3.66], [10.53, 9.67, 4.08], [5.23, 1.37, 6.46], [8.0, 0.08, 8.31], [7.47, 5.25, 5.73], [7.04, 2.36, 4.7], [4.92, 6.88, 5.75], [8.37, 5.73, 8.43], [4.96, 0.43, 4.03], [10.54, 7.16, 7.02], [9.81, 4.68, 6.3], [4.97, 3.76, 5.86], [10.38, 4.28, 0.37], [4.76, 8.77, 3.77], [3.49, 1.63, 0.93], [2.12, 8.46, 5.12], [2.07, 4.55, 1.85], [4.41, 3.9, 10.63], [3.2, 7.25, 2.49], [6.82, 0.84, 1.77], [1.89, 3.52, 10.28], [7.49, 2.99, 7.27], [10.67, 9.82, 9.09], [3.6, 0.29, 9.16], [7.74, 3.52, 1.26], [0.7, 4.99, 8.61], [7.31, 8.98, 2.53], [4.35, 9.44, 6.4], [3.48, 5.34, 4.06], [4.86, 7.37, 8.55], [5.7, 1.89, 9.4], [1.71, 3.71, 6.18], [0.86, 6.23, 4.68]]}}, "density": {"method": "The volume that VASP's r²SCAN+rVV10 gave after the learned potential's quench.", "known_error": "It was 4% from the measured density (root mean square) in 45 oxide glasses and dense films.", "g_per_cm3": 3.99}, "thermal_conductivity": {"method": "Calculated by the harmonic theory of Allen and Feldman, in r²SCAN+rVV10 without spin, by our plane-wave PAW DFT code. That relaxed the cell's atoms again at its volume, to 0.003 eV/Å, and found its force constants by perturbation theory, at 500 eV and Γ. They were interpolated to 4×4×4 wavevectors, with the long-ranged forces of the Born charges. A mode's diffusivity sums its couplings to the others by the heat flux, and we gave that sum's delta function a Gaussian's standard deviation of 1.2 meV, which is four spacings of the lower half of the modes. The modes have Bose–Einstein statistics, and the structure is frozen at every temperature. Anharmonicity, the long free paths of sound waves, any electrons' heat and a film's interfaces are left out.", "known_error": "It usually reads low, and it failed its check on films. For about 55 bulk oxide glasses at room temperature, it gave a median 0.8 of the measured value, and 0.65 to 1.1 for eight in ten. About a quarter of those were measured as diffusivities, which we multiplied by our own heat capacities. For 19 oxide and nitride films the median was 0.8 too, but that range was 0.5 to 1.6, and it predicted the changes between one laboratory's films no better than assuming none. In–Zn and In–Ga–Zn oxides read 0.45 to 0.75, and no oxide of Hf or Zr could be checked. Other temperatures are nearly unchecked, and the cold values can be much lower still, as Si₃N₄'s was at 100 K.", "at_300_k_w_per_m_k": 0.818, "along_x_y_and_z_at_300_k_w_per_m_k": [0.772, 0.877, 0.805], "by_temperature_w_per_m_k": {"100 K": 0.386, "150 K": 0.554, "200 K": 0.673, "250 K": 0.758, "300 K": 0.818, "400 K": 0.895, "500 K": 0.938, "600 K": 0.964}}, "dielectric_response": {"method": "Perturbation theory in r²SCAN+rVV10 by our DFT code, on a shifted 2×2×2 mesh, with the ions' part from the harmonic modes at Γ. One soft mode can dominate that part in a cell.", "known_error": "These weren't themselves checked against measurements. In 356 oxide cells both constants were a median 2% above those of a method in VASP, whose static constant erred by about 25% against measured oxides. That one was 1.6 to 1.8 times too high for five of nine films with much La or Zr, and only 0.4 to 0.6 of the four highest measured constants, those of Nb₂O₅, SrTa₂O₆, LaLuO₃ and a bismuth borate.", "electronic_dielectric_constant": 3.85, "static_dielectric_constant": 16.5, "mean_born_charges_e": {"Li": 1.19, "Nb": 5.25, "O": -2.15}}, "run_times": ["r²SCAN+rVV10 relaxation, perturbation theory with a field and Allen–Feldman sums in our DFT code (100 atoms): 487 s on 16 vCPUs (AMD EPYC)."]}